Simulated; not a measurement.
{"formula": "CaMn4Ga8", "space_group": "I4/mmm", "property": "magnetocrystalline anisotropy and orbital moments", "method": {"name": "r²SCAN with spin–orbit coupling, in the projected form, by second variation, summed by tetrahedra, without the spins' canting", "program": "dft", "known_error": "On 20 ferromagnetic metals in our tests, given their measured structures and orders, it had the measured easy direction for 16 and the anisotropy constant within a factor of two for 10, but another order can reverse its sign. r²SCAN has no unique form for spins that can tilt. On 60 random magnets with small cells, in the DFT code but with smearing, older PAW data and coarser k-meshes, the spin–orbit part in its multicollinear form, which we trust less, differed from the projected form's by a median of 21%, and had the other sign for 6."}, "notes": ["In the calculated order, spins are opposed in half of the Mn–Mn pairs at 2.67 Å. The real crystal's pattern can be another.", "The anisotropy is for 0 K, and includes the dipolar energy. We haven't tested the orbital moments against measurements.", "An element's sites are numbered as they come in the structure.", "The remaining notes are on the crystal's structure and ground state.", "r²SCAN can give a metal moments that are too large, or that the real one lacks, and can choose the wrong order."], "caution": "The crystal's structure or ground state is in some doubt; see the notes after the results.", "structure": {"cell": {"a": 8.889, "c": 5.336}, "sites": [["Ca", "2a", 0, 0, 0], ["Mn", "8f", 0.25, 0.25, 0.25], ["Ga", "8i", 0.3382, 0, 0], ["Ga", "8j", 0.2641, 0.5, 0]], "relaxed_in": "r²SCAN", "starting_structure": "a calculated one from the Alexandria database"}, "values": {"anisotropy_constant_MJ_per_m3": -0.53, "anisotropy_energy_meV_per_magnetic_atom": -0.17, "easy_plane_at_right_angles_to": "[0 −0.03 1]", "direction_is_clear_of_the_k_point_error": true, "orbital_moments_μB": {"spins along [0 −0.03 1]": {"Mn": 0.012}, "spins along a": {"Mn": 0.014}}}, "ground_state": {"method": "r²SCAN", "program": "dft", "energy_above_hull_meV_per_atom": 52, "magnetic_order": "antiferromagnetic", "kind_of_order_is_decided_in_this_method": false}, "notes_on_the_results": {"notes": ["Spin–orbit coupling is added to the collinear state by second variation. In r²SCAN the spin moments within atomic spheres are Mn ±3.34 and ±3.26; Ga2 ±0.08, ±0.04 and 0.00 μB.", "The spins lie in the plane at right angles to [0 −0.03 1]. Along [0 −0.03 1] they cost 0.175 meV per magnetic atom more, so K = −0.53 MJ/m³. The order has less symmetry than the crystal, and this is for the domain whose spins are reversed by the shortest step along [1 1 −1] and kept by that along [111].", "In meV per magnetic atom, the energy along a less that along [0 −0.03 1] is made of −0.163 from spin–orbit coupling in second variation with smearing, +0.001 from removing the smearing and −0.012 from the dipolar fields between the atoms (without a sample's shape). Half the change in each element's spin–orbit energy is Ca −0.001, Mn −0.148, Ga −0.014. That splits what two elements cause together equally between them, and would add up to the first part if second order were exact.", "Orbital moments are means over a site's atoms, projected on orthogonalised (Löwdin) atomic orbitals, in second variation, and positive where parallel to the atom's spin.", "The dipolar part is summed over the spin density of the run without spin–orbit coupling. It leaves out each atom's field on itself, taking an atom to be all the points that lie nearest to it. With touching spheres as the atoms, it would be −0.015 meV per magnetic atom, in place of −0.012.", "In its projected form, r²SCAN sees the spin density only along the direction that is being tested, so a tilt of the spins away from that direction has no exchange field. Symmetry lets the spins cant when they lie along some of these directions. The projected form leaves out the energy of that canting, which can exceed the whole anisotropy, and reverse its sign.", "The finest k-mesh has 1,024 points. The directions' energies are summed on it by tetrahedra, which have no smearing but converge more slowly with the k-mesh. The density, the spin and orbital moments and the elements' shares have a Gaussian smearing of 0.1 eV. The PAW data and the cutoff, of 528 eV, are the defaults of the DFT code.", "The remaining notes are on the crystal's structure and ground state.", "A non-collinear magnetic order, of which none was calculated, is likely to be lower.", "In its magnetic order, a distortion strains the crystal by up to 0.2% and shifts atoms by up to 0.05 Å, which is averaged out in the structure that is given."]}, "run_times": {"this_property": ["r²SCAN single point (26 atoms, 128 k-points, spin-polarised): 82 s on 16 vCPUs (Intel Xeon).", "NumPy and SciPy, dipolar sum over the spin density: 13 s on 16 vCPUs (Intel Xeon).", "r²SCAN single point with force-theorem magnetic anisotropy, continued from the converged state, 2 runs (26 atoms, 128 k-points, spin-polarised): 3.1 min and 16 min (1,024-point k-mesh for the non-self-consistent bands) on 16 vCPUs (Intel Xeon).", "Together these used 5.5 vCPU-hours."]}}